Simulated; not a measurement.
{"formula": "ZrTiSb", "space_group": "I4/mmm", "property": "electric field gradients and quadrupole couplings", "method": {"name": "r²SCAN", "program": "dft", "known_error": "In our tests on 74 crystals, none a known magnet or with a U, 83 quadrupole couplings lay typically 10% from the measured ones, but small ones can be far off, and in four salts with nearly degenerate d orbitals Fe's Mössbauer splittings were mostly 1.6 to 3 times too large."}, "notes": ["The gradients are for atoms at rest. Vzz is the tensor's principal value of largest size. A coupling is the size of eQVzz/h, for the isotope's tabulated quadrupole moment Q (Stone, IAEA, INDC(NDS)-0833, 2021).", "Spin–orbit coupling is left out, which can move the gradients at and beside Sb. In our tests it moved some heavy elements' by next to nothing, and Bi's in Bi₂Se₃ by over half."], "caution": "Some of these results are doubtful; see the notes after them.", "values": {"sites": {"Zr": {"Vzz_1e21_V_per_m2": -6.34, "asymmetry": 0.0, "isotope": "91Zr", "quadrupole_coupling_size_MHz": 27.0, "highest_NQR_line_MHz": 8.09}, "Ti": {"Vzz_1e21_V_per_m2": -2.94, "asymmetry": 0.06, "isotope": "49Ti", "quadrupole_coupling_size_MHz": 17.5, "highest_NQR_line_MHz": 3.76}, "Sb": {"Vzz_1e21_V_per_m2": 1.22, "asymmetry": 0.28, "Vzz_axis": "along c (towards a neighbouring Zr)", "isotope": "121Sb", "quadrupole_coupling_size_MHz": 16.1, "highest_NQR_line_MHz": 4.75}}}, "structure": {"cell": {"a": 4.001, "c": 15.495}, "sites": [["Zr", "4e", 0, 0, 0.1775], ["Ti", "4c", 0, 0.5, 0], ["Sb", "4e", 0, 0, 0.3688]], "relaxed_in": "r²SCAN", "starting_structure": "a calculated one from the Open Quantum Materials Database"}, "ground_state": {"method": "r²SCAN", "program": "dft", "energy_above_hull_meV_per_atom": 0, "magnetic_order": "antiferromagnetic"}, "notes_on_the_results": {"notes": ["By Löwdin's projections, Sb's p orbital along the axis of Vzz holds 1.29 electrons, and the two across it 1.27 each on average. These counts move charge from anions to cations, so they compare only between sites with like neighbours, and to about 0.03 electron. In our tests an imbalance of under 0.2 electron followed the gradient poorly.", "At Zr and Ti, a coarser mesh of k-points may change the gradient by up to a quarter, or by 0.04 × 10²¹ V/m² where it is small.", "The gradients are those of the magnetic state, whose order, uneven filling of the orbitals or slight distortion can give a site a gradient or an asymmetry that the structure's symmetry forbids. Where it makes a site's atoms differ, the largest is given. Vzz runs from −2.94 to −2.63 at Ti. An NQR line leaves out the hyperfine field of that order, which would split it.", "The remaining notes are on the crystal's structure and ground state.", "Only some starts reach its moments, and DFT often gives such a metal moments that the real one lacks, so this one's may not be real.", "In its magnetic order, a distortion strains the crystal by up to 0.5% and shifts atoms by up to 0.02 Å, which is averaged out in the structure that is given."]}, "run_times": {"this_property": ["r²SCAN single point with electric field gradients, 2 runs (12 atoms, spin-polarised): 73 s (392 k-points) and 2.3 min (768 k-points) on 16 vCPUs (AMD EPYC).", "r²SCAN single point (12 atoms, 400 k-points, spin-polarised): 1.9 min on 16 vCPUs (AMD EPYC).", "Together these used 87 vCPU-minutes."]}}